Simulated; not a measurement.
{"formula": "Pd12PtZn3", "space_group": "P4/mmm", "property": "plasma frequency and Fermi velocity", "method": {"name": "r²SCAN", "program": "The DFT code and BoltzTraP2 26.3.1", "known_error": "In our tests on 28 metals, its plasma frequencies missed the measured ones by 13% in the median and were mostly too high, most of all in the magnets Fe and FeSn, at 1.7 and 2.6 times the measured."}, "notes": ["BoltzTraP2 interpolated the bands from 10710 irreducible k-points. The sums over the Fermi surface are at 300 K, without spin–orbit coupling. The plasma frequency is Drude's, unscreened. All electrons are taken to have one mean free path λ, which isn't calculated. Correlations that make electrons heavier are left out."], "structure": {"cell": {"a": 3.87, "c": 15.625}, "sites": [["Pd", "1a", 0, 0, 0], ["Pd", "1b", 0, 0, 0.5], ["Pd", "2g", 0, 0, 0.2518], ["Pd", "4i", 0, 0.5, 0.1287], ["Pd", "4i", 0, 0.5, 0.3758], ["Pt", "1c", 0.5, 0.5, 0], ["Zn", "1d", 0.5, 0.5, 0.5], ["Zn", "2h", 0.5, 0.5, 0.252]], "relaxed_in": "r²SCAN", "starting_structure": "a calculated one from the Alexandria database"}, "values": {"plasma_frequency_eV": 4.63, "rms_fermi_velocity_1e5_m_per_s": 3.07, "resistivity_times_mean_free_path_1e-16_ohm_m2": 8.71, "lowest_plasma_frequency_eV": 4.05, "highest_plasma_frequency_eV": 4.9, "resistivity_times_mean_free_path_along_best_axis_1e-16_ohm_m2": 8.1, "resistivity_times_mean_free_path_along_worst_axis_1e-16_ohm_m2": 10.3}, "ground_state": {"method": "r²SCAN", "program": "dft", "energy_above_hull_meV_per_atom": 31, "magnetic_order": "none"}, "notes_on_the_results": {"notes": ["The plasma frequency is 4.90 eV in the ab plane and 4.05 along c, with a root mean square of 4.63. On their own k-mesh, these sums have 1.28 states per eV and atom at the Fermi level.", "The resistivity times λ is 8.10 × 10⁻¹⁶ Ω m² in the ab plane and 10.3 along c, with a harmonic mean of 8.71."]}, "run_times": {"this_property": ["r²SCAN single point with band energies, 37 runs (16 atoms, 196 k-points): from 11 s (bands at 98 k-points) to 95 s (bands at 630 k-points) on 16 vCPUs, summing to 28 min.", "BoltzTraP2, band interpolation and Boltzmann transport, 5 runs (16 atoms): from 5 s (13 bands, 44 irreducible k-points) to 27 s (14 bands, 1,467 irreducible k-points) on 4 vCPUs (AMD EPYC), summing to 59 s.", "BoltzTraP2, band interpolation and Boltzmann transport, 2 runs (16 atoms, 14 bands): 2.2 min (3,900 irreducible k-points) and 9.1 min (10,710 irreducible k-points) on 32 vCPUs.", "Together these used 14 vCPU-hours."]}}